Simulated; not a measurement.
{"formula": "MgTe", "space_group": "R-3m", "property": "electric field gradients and quadrupole couplings", "method": {"name": "r²SCAN+rVV10", "program": "dft", "known_error": "In our tests on 74 crystals, 83 quadrupole couplings of various elements lay typically 10% from the measured ones, and within 25% four times in five, though small ones can be far off."}, "notes": ["The gradients are for atoms at rest. Vzz is the tensor's principal value of largest size. A coupling is the size of eQVzz/h, for the isotope's tabulated quadrupole moment Q (Stone, IAEA, INDC(NDS)-0833, 2021).", "Spin–orbit coupling is left out, which can move the gradients at and beside Te. In our tests it moved some heavy elements' by next to nothing, and Bi's in Bi₂Se₃ by over half.", "The remaining notes are on the crystal's structure and ground state.", "The gap in r²SCAN+rVV10 is typically 20 to 30% too narrow, by our tests.", "With spin–orbit coupling a gap in r²SCAN+rVV10 is usually too narrow, so it needn't be nearer the real one than the gap without."], "caution": "The crystal's structure or ground state is in some doubt; see the notes after the results.", "structure": {"cell": {"a": 4.633, "c": 21.359}, "sites": [["Mg", "6c", 0, 0, 0.1173], ["Te", "6c", 0, 0, 0.2526]], "relaxed_in": "r²SCAN+rVV10", "starting_structure": "a calculated one from the Alexandria database"}, "values": {"sites": {"Mg": {"Vzz_1e21_V_per_m2": 0.45, "asymmetry": 0.0, "Vzz_axis": "along c (towards a neighbouring Te)", "isotope": "25Mg", "quadrupole_coupling_size_MHz": 2.15, "highest_NQR_line_MHz": 0.644}, "Te": {"Vzz_1e21_V_per_m2": -2.46, "asymmetry": 0.0}}}, "ground_state": {"method": "r²SCAN+rVV10", "program": "dft", "energy_above_hull_meV_per_atom": 71, "magnetic_order": "none"}, "notes_on_the_results": {"notes": ["The remaining notes are on the crystal's structure and ground state.", "The crystal's relaxation began in space group P-3m1 with 12 atoms in the primitive cell, and ended within 0.03 Å of the higher symmetry of space group R-3m.", "The crystal lies 71 meV per atom above another structure of this formula, a measured one (COD 1538744) in space group P6_3mc."]}, "run_times": {"this_property": ["r²SCAN+rVV10 single point with electric field gradients (4 atoms, 320 k-points): 7 s on 4 vCPUs (AMD EPYC)."]}}